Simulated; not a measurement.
{"property": "adsorption energy", "adsorbate": "Ru(acac)3", "adsorbate_name": "tris(acetylacetonato)ruthenium", "adsorbate_formula": "C15H21O6Ru", "surface": "bare Cu(111)", "series": ["Adsorption of compounds of Ru on bare Cu(111), changing the ligands", "Adsorption of the compounds M(acac)3 on bare Cu(111), changing the central atom M", "Adsorption of Ru(acac)3 on the close-packed faces of bare metals, changing the metal", "Adsorption of Ru(acac)3 on the metals, nitrides and oxides that meet in selective deposition, changing the surface"], "definition": "The energy of the slab with one adsorbate, less those of the relaxed clean slab and the free adsorbate, so that a negative one means binding. It has no zero-point, thermal or spin–orbit term.", "method": "Plane-wave PAW DFT, with a dipole correction and Gaussian smearing of 0.2 eV, extrapolated to none. r²SCAN+rVV10 relaxed the slabs at a cutoff of 570 eV with a shifted 2×2 mesh, and their energies are single points with a shifted 3×3 mesh. rev-vdW-DF2 and vdW-DF2 each relaxed the lowest structure and its references again, with no search of its own (so a looser form may be lower in it) and with the slab scaled to its own lattice, at 510 eV (570 for vdW-DF2). The free adsorbate is in a box, at Γ with 0.01 eV of smearing, relaxed from a conformer that the learned potential OrbMol chose. The DFT code's cutoffs are the middle of a smooth edge, and its single points have its search for lower electronic states. The slab's runs have no spin, and that with the adsorbate was tested for a magnetic state.", "slab": "The slab was cut from the bulk crystal, with 4 atomic layers. The lowest 2 are held at the bulk's places. Its pattern was then repeated in a wider cell. Its cell has 108 Cu, and one adsorbate on one side, which is 0.67 per nm².", "search": "The learned potential PET-MAD with D3 and another learned potential proposed poses from 240 starts and 64 further moves. DFT took a few steps in 11 trials, and went on to relax 5. The search was for the whole molecule, and didn't look for its reactions, whose products may lie much lower. Whichever whole structure was lowest was relaxed further, with a tolerance of 0.005 eV/Å. DFT also started from the structure that was found for Fe(acac)3 on the same slab, with Ru in place of Fe. Starts were put in contact, so a barrier may lie between the gas and a structure here.", "known_errors": "Against 16 measured energies of NH₃ and small organic molecules on Cu, Ag, Au and Pt, r²SCAN+rVV10 failed our check. It missed them by 0.22 eV on average (31% of their mean), always binding too strongly, and changes between like cases by 0.22 eV (42%). The other methods' errors in the energies were 11% in rev-vdW-DF2, 34% in vdW-DF2 and 55% in RPBE (4 cases). None of those adsorbates had Ru. Against the RPA on its own structures, on Cu, Ru, Mo and TiN, r²SCAN+rVV10 bound molecules more strongly by 0.42 eV on average (44%, in 38 cases), and atoms and radicals by 0.45 eV (12%, in 17). rev-vdW-DF2 did so by 21% and 13%. In 70 random cases, two searches that were at least as thorough as this one differed by over 0.05 eV in five (by up to 1.2 eV, or about 50%), and in a sixth only one of them found a minimum with the molecule whole. So a lower structure is missed in a few per cent or more. In 25 cases, 1.3 to 2 times the area moved the energy by 0.02 eV on average (1%), and 0.19 at most. On ten metallic faces two more held layers moved CO's and O's energies by 0.06 eV on average (2%), and by 0.13 at most.", "doubts": ["Some of these results are doubtful; see the notes after them."], "adsorption_energy_eV": {"r²SCAN+rVV10": -2.17, "rev-vdW-DF2": -1.53, "vdW-DF2": -0.81}, "agreement": "The 3 functionals agree on the sign. They span 1.36 eV, or 63% of r²SCAN+rVV10's value.", "in_r²SCAN+rVV10": {"geometry": {"about": "A bond here is a distance within 0.4 Å of the sum of two covalent radii, or 0.3 Å with H.", "binding": "Its Ru is bonded to 2 Cu of the surface; 4 of its O are each bonded to 1 Cu of the surface; 1 of its C is bonded to 1 Cu of the surface. Within the adsorbate 1 Ru–O bond opened.", "bonds_to_the_surface": {"adsorbate Ru (which had bonds to 6 O) to surface Cu": {"ang": [2.53, 2.69], "bond_index_ICOBI": [0.29, 0.15]}, "adsorbate O (which had bonds to 1 C and 1 Ru) to surface Cu": {"ang": [2.05, 2.1, 2.12, 2.34], "bond_index_ICOBI": [0.15, 0.11, 0.09, 0.06]}, "adsorbate C (which had bonds to 2 C and 1 H) to surface Cu": {"ang": [2.45], "bond_index_ICOBI": [0.08]}}, "height_of_its_lowest_O_over_the_outermost_Cu_ang": 2.0, "its_most_changed_bonds_free_and_adsorbed_ang": {"Ru–O": [[1.994, 4.321], [1.995, 2.06], [1.995, 2.052], [2.013, 2.042]], "C–C": [[1.4, 1.43], [1.393, 1.408], [1.4, 1.414], [1.502, 1.493]], "C–O": [[1.268, 1.285], [1.282, 1.271], [1.277, 1.266], [1.277, 1.284]]}, "largest_move_in_the_slab_but_for_H_ang": {"Cu": 0.16}, "shortest_distance_to_its_periodic_images_ang": 2.62}, "parts_of_the_energy_eV": {"straining_the_slab": 0.23, "straining_the_adsorbate": 2.61, "between_its_periodic_images_without_the_slab": -0.07, "joining_the_two_in_those_shapes": -4.94}, "rVV10's_term_within_the_whole_eV": -1.58, "bader_charges_e": {"net_on_the_adsorbate's_atoms": -0.87, "at_its_closest_bonds_before_and_after": {"adsorbate Ru (which had bonds to 6 O)": [1.73, 1.18], "adsorbate O (which had bonds to 1 C and 1 Ru)": [-1.14, -1.21], "adsorbate C (which had bonds to 2 C and 1 H)": [-0.05, -0.13], "surface Cu": [-0.03, -0.06]}}, "dipole_of_the_free_adsorbate_debye": 0.64, "work_function_clean_and_covered_eV": [4.94, 3.48], "d_band_centre_of_the_clean_site_from_the_fermi_level_eV": {"Cu": -2.6}, "moments_muB": {"free_adsorbate": 1.0, "clean_slab": 0.0, "slab_with_the_adsorbate": 0.0, "of_which_on_the_adsorbate_by_hirshfeld": 0.0}, "other_relaxed_structures": [{"binding": "1 of its O is bonded to 1 Cu of the surface; 1 of its C is bonded to 1 Cu of the surface. Within the adsorbate 1 Ru–C bond formed.", "closest_bonds": ["adsorbate O (which had bonds to 1 C and 1 Ru) to surface Cu, 1.98 Å", "adsorbate C (which had bonds to 2 C and 1 H) to surface Cu, 2.15 Å"], "energy_from_the_same_zero_eV": -1.22}, {"binding": "No atom of it is within bonding distance of the surface, and it has no ordinary hydrogen bond.", "moment_muB": 1.05, "energy_from_the_same_zero_eV": -0.98}], "structure": {"about": "In Å, from the slab's nearest atom, with z along the outward normal.", "cell_ang": [[13.081, 0.0, 0.0], [-6.541, 11.329, 0.0], [0.0, 0.0, 30.0]], "adsorbate": ["Ru -1.24 -3.41 2.18", "C 2.24 1.53 3.12", "C 1.59 0.37 2.41", "O 0.44 0.56 1.92", "C 2.28 -0.88 2.41", "C 1.61 -2.12 2.42", "C 2.25 -3.34 2.99", "O 0.40 -2.18 2.00", "H 1.96 2.47 2.64", "H 3.33 1.43 3.15", "H 1.87 1.55 4.15", "H 3.29 -0.88 2.81", "H 2.12 -4.20 2.32", "H 1.73 -3.61 3.91", "H 3.31 -3.19 3.18", "C -4.55 -5.83 3.40", "C -3.16 -5.44 3.00", "O -3.02 -4.23 2.65", "C -2.15 -6.41 3.01", "C -0.77 -6.24 2.80", "C 0.17 -7.36 3.13", "O -0.21 -5.17 2.37", "H -5.09 -6.19 2.51", "H -4.55 -6.63 4.14", "H -5.09 -4.96 3.77", "H -2.44 -7.40 3.34", "H -0.32 -8.33 3.06", "H 0.53 -7.22 4.15", "H 1.03 -7.34 2.46", "C -2.86 0.53 2.97", "C -2.27 -0.82 3.20", "O -2.17 -1.58 2.16", "C -1.87 -1.18 4.49", "C -1.27 -2.37 4.92", "C -0.95 -2.54 6.38", "O -0.94 -3.36 4.20", "H -3.03 1.07 3.90", "H -3.81 0.44 2.43", "H -2.18 1.11 2.34", "H -2.06 -0.44 5.25", "H -1.22 -1.67 6.97", "H -1.48 -3.41 6.76", "H 0.12 -2.73 6.50"], "nearest_atoms_of_the_slab": ["Cu 0.00 0.00 0.00", "Cu -2.22 -1.32 0.08", "Cu 0.02 -2.58 -0.04", "Cu -0.01 -5.07 0.04", "Cu 2.30 -1.30 0.00", "Cu -2.20 1.23 -0.12", "Cu 2.24 -3.86 -0.13", "Cu -2.21 -3.86 -0.11", "Cu -4.38 -0.04 -0.10", "Cu 2.24 1.25 -0.13", "Cu 0.02 -7.61 -0.11", "Cu 0.00 2.52 -0.09", "Cu -4.38 -5.10 -0.12", "Cu -6.54 -6.34 -0.07", "Cu 2.19 -6.35 -0.10", "Cu 2.18 3.73 -0.10", "Cu -2.20 -6.37 -0.06", "Cu 2.18 -8.85 -0.10", "Cu 4.42 -0.03 -0.08", "Cu -4.40 -2.58 -0.09", "Cu 4.38 -5.10 -0.08", "Cu 4.42 -2.59 -0.10", "Cu 4.39 2.47 -0.09", "Cu -2.18 3.73 -0.08", "Cu 0.02 -10.11 -0.08", "Cu -6.54 -3.84 -0.07"]}}, "as_the_other_functionals_relaxed_it": {"rev-vdW-DF2": {"lattice_longer_by_percent": 1.3, "binding": "Its Ru is bonded to 2 Cu of the surface; 3 of its O are each bonded to 1 Cu of the surface. Within the adsorbate 1 Ru–O bond opened.", "bond_from_its_Ru_to_Cu_ang": 2.56}, "vdW-DF2": {"lattice_longer_by_percent": 5.4, "binding": "Its Ru is bonded to 2 Cu of the surface; 3 of its O are each bonded to 1 Cu of the surface. Within the adsorbate 1 Ru–O bond opened.", "bond_from_its_Ru_to_Cu_ang": 2.69}}, "orbital_levels_from_the_vacuum_eV": {"about": "An empty level within 1.2 eV of the vacuum is left out.", "r²SCAN+rVV10": {"free_adsorbate": {"highest_filled": -4.09, "lowest_empty": -3.24}}}, "notes_on_the_results": {"doubts": ["It counts as whole, but has 1 Ru–O bond stretched by over 18%, and so has gone part of the way to a reaction."]}, "runs_below": "They are those on the slab with its adsorbate, and any that ran out of memory. The references' had like inputs, and are left out with their warnings. The first steps were stopped after six on purpose, which the DFT code can call a failure.", "run_times": ["relaxations with a learned potential, and not DFT (151 atoms): 93 s on one shared H100.", "search for poses with the learned potential PET-MAD-S 1.6.0 and D3 (151 atoms): 3,343 s on 16 vCPUs (AMD EPYC).", "r²SCAN+rVV10 first steps from several poses in the DFT code, 3 runs (151 atoms): 2,083 to 4,365 s each on 16 vCPUs (AMD EPYC).", "run in the DFT code that needed more memory, 2 runs: 2,421 to 3,979 s each on 16 vCPUs (AMD EPYC).", "r²SCAN+rVV10 relaxation, 2 runs (151 atoms): 1,988 to 2,156 s each on 32 vCPUs (AMD EPYC).", "r²SCAN+rVV10 relaxation, 5 runs (151 atoms): 469 to 6,178 s each on 16 vCPUs (AMD EPYC, AMD EPYC 9755).", "r²SCAN+rVV10 single point, 2 runs (151 atoms): 1,566 to 4,367 s each on 32 vCPUs (AMD EPYC, AMD EPYC 9755).", "r²SCAN+rVV10 single point (151 atoms): 1,212 s on 16 vCPUs (AMD EPYC 9755).", "run in the DFT code that needed more memory, 3 runs: 302 to 412 s each on 8 vCPUs (AMD EPYC 9755).", "rev-vdW-DF2 relaxation (151 atoms): 1,712 s on 16 vCPUs (AMD EPYC 9755).", "rev-vdW-DF2 single point (151 atoms): 189 s on 32 vCPUs (AMD EPYC 9755).", "vdW-DF2 relaxation (151 atoms): 2,006 s on 16 vCPUs (AMD EPYC 9755).", "vdW-DF2 single point (151 atoms): 357 s on 32 vCPUs (AMD EPYC 9755)."]}